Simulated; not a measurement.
{"formula": "Be2SnSiAs4", "space_group": "I-4", "property": "surface energy and band edges", "of": {"face": "(0 0 1)", "terminations": ["BeSn, with 2 As at 1.45 Å beneath it as cut", "2 As, with BeSi at 1.29 Å beneath it as cut"]}, "method": {"name": "r²SCAN on a slab", "program": "dft"}, "notes": ["The cut breaks 6.7 Be–As (2.26 Å) and 6.7 Sn–As (2.59 Å) bonds per nm², for the two new faces together.", "The slab's two sides differ, so its energy and stress are their means, and any pair of numbers is in the order of the terminations.", "The slab is bare and stoichiometric. A learned potential (PET-OMat) chose its cut.", "The values leave out spin–orbit coupling.", "The remaining notes are on the crystal's structure and ground state.", "With spin–orbit coupling a gap in r²SCAN is usually too narrow, so it needn't be nearer the real one than the gap without."], "caution": "Some of these results are doubtful; see the notes after them.", "structure": {"cell": {"a": 5.475, "c": 10.974}, "sites": [["Be", "2a", 0, 0, 0], ["Be", "2c", 0, 0.5, 0.25], ["Sn", "2b", 0, 0, 0.5], ["Si", "2d", 0, 0.5, 0.75], ["As", "8g", 0.2164, 0.23, 0.1322]], "relaxed_in": "r²SCAN", "starting_structure": "a calculated one from the Open Quantum Materials Database", "slab": {"atoms": 64, "thickness_A": 21.9, "surface_cell": {"a": 7.74, "b": 7.74, "gamma": 90.0}}}, "values": {"mean_surface_energy_J_per_m2": null, "ionisation_energy_eV": null, "electron_affinity_eV": null}, "ground_state": {"method": "r²SCAN", "program": "dft", "energy_above_hull_meV_per_atom": 14, "magnetic_order": "none"}, "notes_on_the_results": {"notes": ["As cut, the slab has an electric field inside, from a polar cut or from charge that passes between its sides, and it wasn't relaxed. Another termination of this face needn't have one. Such a field tilts a slab's levels, and makes its energy depend on its thickness. So its figures are unreliable, and none is given as a value.", "The remaining notes are on the crystal's structure and ground state.", "At its size, the gap in r²SCAN is typically 20 to 40% too narrow, by our tests, and can be under half the real one."], "on_the_method": {"known_error": "None applies, since it gives no value."}}, "run_times": {"this_property": ["The learned potential PET-OMat, first guess at the structure, which DFT may not use (8 atoms): 15 s on 4 vCPUs (AMD EPYC).", "The learned potential PET-OMat, screening and relaxations of candidate slabs, 3 runs (at most 128 atoms): from 62 s (1 face) to 6.0 min (14 faces) on 16 vCPUs, summing to 8.0 min.", "r²SCAN single point, 21 runs: from 17 s (16 atoms, 126 k-points) to 7.0 min (80 atoms, 54 k-points, cell with vacuum) on 16 vCPUs (AMD EPYC), summing to 31 min.", "r²SCAN single point, 8 runs: from 8 s (8 atoms, 63 k-points) to 31 s (24 atoms, 12 k-points, cell with vacuum) on 4 vCPUs (AMD EPYC), summing to 2.7 min.", "r²SCAN relaxation in a fixed cell, 7 runs (cell with vacuum): from 22 s (24 atoms, 9 k-points, 6 steps) to 2.8 min (64 atoms, 15 k-points, 8 steps) on 16 vCPUs (AMD EPYC), summing to 8.1 min.", "r²SCAN single point with band energies, 2 runs (cell with vacuum): 95 s (40 atoms, 25 k-points, bands at 20 k-points) and 2.6 min (64 atoms, 18 k-points, bands at 22 k-points) on 16 vCPUs (AMD EPYC).", "r²SCAN single point with band energies, 2 runs (8 atoms, bands at 1 k-point): 7 s (4×4×4 k-mesh) and 8 s (5×5×5 k-mesh) on 4 vCPUs (AMD EPYC).", "HSE06 single point with band energies (8 atoms, 5×5×5 k-mesh, bands at 4 k-points): 44 s on 16 vCPUs (AMD EPYC).", "HSE06 single point, 3 runs (cell with vacuum): from 6.5 min (24 atoms, 9 k-points) to 27 min (48 atoms, 6 k-points) on 16 vCPUs (AMD EPYC), summing to 50 min.", "Together these used 27 vCPU-hours.", "These runs were for 5 cuts of its faces together."]}}